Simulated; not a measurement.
{"series": "on amorphous SiO₂ with 4.1 OH per nm²: first GaL₃ binds at O–H and loses L as HL; then the grafted group loses L as HL to another O–H; and in this step the grafted group loses L as HL to another O–H", "what_changes": "the ligand L", "about": "These values are gathered from the members' own records, and the series may have further members that aren't given here. A pair of members is compared in the methods that have both. The methods disagree on it if two put it in opposite orders, each by more than any stated margin, and it's otherwise too close to tell if one is within that margin. Signs are counted likewise. A percentage is null where the mean size is within the margin. Agreement between methods doesn't show that they're right.", "quantities": [{"quantity": "the barrier from the lowest earlier minimum on the surface to the saddle, in eV", "methods_and_checks": ["Plane-wave PAW DFT on slabs in the DFT code, with no zero-point terms. A learned potential proposed the structures, r²SCAN+rVV10 converged them, and any other method is a single point on those. This sort of step missed our check against measurements. Against 4 measured apparent activation energies, of silanes with silica's OH and of water with Al–CH₃, with zero-point terms added, r²SCAN+rVV10 was off by 0.27 eV on average (31% of their mean size), and too low in 2. On the same structures the error was 0.26 eV (30%) in HSE06-D3(BJ), 0.28 eV (33%) in rev-vdW-DF2, 0.48 eV (56%) in RPBE. Of 5 differences over 0.3 eV between those cases, r²SCAN+rVV10 had the right sign in 3, and was off by 0.45 eV (55%) on average. One reference was measured in supercritical CO₂, and one is our slope through two measured rates. No barrier of a metal precursor, or on a nitride, was checked. As a rough test of energies, one molecule's ligand exchanges in r²SCAN+rVV10 released this share of a whole cycle's measured heat, which includes the film's condensation: 72% for Al₂O₃. RPBE has no dispersion term, so can put a state that dispersion binds, as it does a large adsorbed molecule, far too high. The methods' agreement is therefore also counted without it. A value “on a cluster” is a hybrid's on the slab, corrected to the named method on a cluster that is cut from it, and so isn't independent of that hybrid's."], "members": [{"member": "Et", "note": "Its own record lists a doubt. Its step draws two distant sites together, and its energies may be far lower at a closer pair. Its first exchange was kept to paired silanols, and so may be at another site than that exchange's own record has. It lies at whichever site of one amorphous patch its own search chose, so a difference from another member can be that of their sites.", "r²SCAN+rVV10": 1.8, "CCSD(T) on a cluster": 2.04, "HSE06-D3(BJ)": 1.94, "rev-vdW-DF2": 1.86, "RPBE": 1.91, "ωB97M-V": 2.02}, {"member": "Me", "note": "Its own record lists a doubt. Its step draws two distant sites together, and its energies may be far lower at a closer pair. Its first exchange was kept to paired silanols, and so may be at another site than that exchange's own record has. It lies at whichever site of one amorphous patch its own search chose, so a difference from another member can be that of their sites.", "r²SCAN+rVV10": 2.27, "CCSD(T) on a cluster": 2.5, "HSE06-D3(BJ)": 2.39, "rev-vdW-DF2": 2.26, "RPBE": 2.28, "ωB97M-V": 2.49}], "agreement": {"margin": 0.03, "all methods but CCSD(T) on a cluster and RPBE": {"on_each_member's_sign": {"agree": 2, "disagree": 0}, "on_each_pair's_order": {"agree": 1, "disagree": 0}}, "all methods": {"on_each_member's_sign": {"agree": 2, "disagree": 0}, "on_each_pair's_order": {"agree": 1, "disagree": 0}}, "HSE06-D3(BJ) against r²SCAN+rVV10": {"on_each_member's_sign": {"agree": 2, "disagree": 0}, "on_each_pair's_order": {"agree": 1, "disagree": 0}, "mean_difference": 0.13, "mean_absolute_difference_as_percent_of_the_mean_size": 6.4, "mean_absolute_difference_in_changes_between_members_as_percent_of_their_mean_size": 4.3}, "rev-vdW-DF2 against r²SCAN+rVV10": {"on_each_member's_sign": {"agree": 2, "disagree": 0}, "on_each_pair's_order": {"agree": 1, "disagree": 0}, "mean_difference": 0.025, "mean_absolute_difference_as_percent_of_the_mean_size": 1.7, "mean_absolute_difference_in_changes_between_members_as_percent_of_their_mean_size": 14.9}, "ωB97M-V against r²SCAN+rVV10": {"on_each_member's_sign": {"agree": 2, "disagree": 0}, "on_each_pair's_order": {"agree": 1, "disagree": 0}, "mean_difference": 0.22, "mean_absolute_difference_as_percent_of_the_mean_size": 10.8, "mean_absolute_difference_in_changes_between_members_as_percent_of_their_mean_size": 0.0}, "CCSD(T) on a cluster against r²SCAN+rVV10": {"on_each_member's_sign": {"agree": 2, "disagree": 0}, "on_each_pair's_order": {"agree": 1, "disagree": 0}, "mean_difference": 0.235, "mean_absolute_difference_as_percent_of_the_mean_size": 11.5, "mean_absolute_difference_in_changes_between_members_as_percent_of_their_mean_size": 2.1}, "RPBE against r²SCAN+rVV10": {"on_each_member's_sign": {"agree": 2, "disagree": 0}, "on_each_pair's_order": {"agree": 1, "disagree": 0}, "mean_difference": 0.06, "mean_absolute_difference_as_percent_of_the_mean_size": 2.9, "mean_absolute_difference_in_changes_between_members_as_percent_of_their_mean_size": 21.3}}}, {"quantity": "the largest rise on the whole way from the reactants to the products, any desorption included, in eV", "methods_and_checks": ["Plane-wave PAW DFT on slabs in the DFT code, with no zero-point terms. A learned potential proposed the structures, r²SCAN+rVV10 converged them, and any other method is a single point on those. This sort of step missed our check against measurements. Against 4 measured apparent activation energies, of silanes with silica's OH and of water with Al–CH₃, with zero-point terms added, r²SCAN+rVV10 was off by 0.27 eV on average (31% of their mean size), and too low in 2. On the same structures the error was 0.26 eV (30%) in HSE06-D3(BJ), 0.28 eV (33%) in rev-vdW-DF2, 0.48 eV (56%) in RPBE. Of 5 differences over 0.3 eV between those cases, r²SCAN+rVV10 had the right sign in 3, and was off by 0.45 eV (55%) on average. One reference was measured in supercritical CO₂, and one is our slope through two measured rates. No barrier of a metal precursor, or on a nitride, was checked. As a rough test of energies, one molecule's ligand exchanges in r²SCAN+rVV10 released this share of a whole cycle's measured heat, which includes the film's condensation: 72% for Al₂O₃. RPBE has no dispersion term, so can put a state that dispersion binds, as it does a large adsorbed molecule, far too high. The methods' agreement is therefore also counted without it. A value “on a cluster” is a hybrid's on the slab, corrected to the named method on a cluster that is cut from it, and so isn't independent of that hybrid's."], "members": [{"member": "Et", "note": "Its own record lists a doubt. Its step draws two distant sites together, and its energies may be far lower at a closer pair. Its first exchange was kept to paired silanols, and so may be at another site than that exchange's own record has. It lies at whichever site of one amorphous patch its own search chose, so a difference from another member can be that of their sites.", "r²SCAN+rVV10": 1.8, "CCSD(T) on a cluster": 2.04, "HSE06-D3(BJ)": 1.94, "rev-vdW-DF2": 1.86, "RPBE": 1.91, "ωB97M-V": 2.02}, {"member": "Me", "note": "Its own record lists a doubt. Its step draws two distant sites together, and its energies may be far lower at a closer pair. Its first exchange was kept to paired silanols, and so may be at another site than that exchange's own record has. It lies at whichever site of one amorphous patch its own search chose, so a difference from another member can be that of their sites.", "r²SCAN+rVV10": 2.27, "CCSD(T) on a cluster": 2.5, "HSE06-D3(BJ)": 2.39, "rev-vdW-DF2": 2.26, "RPBE": 2.28, "ωB97M-V": 2.49}], "agreement": {"margin": 0.03, "all methods but CCSD(T) on a cluster and RPBE": {"on_each_member's_sign": {"agree": 2, "disagree": 0}, "on_each_pair's_order": {"agree": 1, "disagree": 0}}, "all methods": {"on_each_member's_sign": {"agree": 2, "disagree": 0}, "on_each_pair's_order": {"agree": 1, "disagree": 0}}, "HSE06-D3(BJ) against r²SCAN+rVV10": {"on_each_member's_sign": {"agree": 2, "disagree": 0}, "on_each_pair's_order": {"agree": 1, "disagree": 0}, "mean_difference": 0.13, "mean_absolute_difference_as_percent_of_the_mean_size": 6.4, "mean_absolute_difference_in_changes_between_members_as_percent_of_their_mean_size": 4.3}, "rev-vdW-DF2 against r²SCAN+rVV10": {"on_each_member's_sign": {"agree": 2, "disagree": 0}, "on_each_pair's_order": {"agree": 1, "disagree": 0}, "mean_difference": 0.025, "mean_absolute_difference_as_percent_of_the_mean_size": 1.7, "mean_absolute_difference_in_changes_between_members_as_percent_of_their_mean_size": 14.9}, "ωB97M-V against r²SCAN+rVV10": {"on_each_member's_sign": {"agree": 2, "disagree": 0}, "on_each_pair's_order": {"agree": 1, "disagree": 0}, "mean_difference": 0.22, "mean_absolute_difference_as_percent_of_the_mean_size": 10.8, "mean_absolute_difference_in_changes_between_members_as_percent_of_their_mean_size": 0.0}, "CCSD(T) on a cluster against r²SCAN+rVV10": {"on_each_member's_sign": {"agree": 2, "disagree": 0}, "on_each_pair's_order": {"agree": 1, "disagree": 0}, "mean_difference": 0.235, "mean_absolute_difference_as_percent_of_the_mean_size": 11.5, "mean_absolute_difference_in_changes_between_members_as_percent_of_their_mean_size": 2.1}, "RPBE against r²SCAN+rVV10": {"on_each_member's_sign": {"agree": 2, "disagree": 0}, "on_each_pair's_order": {"agree": 1, "disagree": 0}, "mean_difference": 0.06, "mean_absolute_difference_as_percent_of_the_mean_size": 2.9, "mean_absolute_difference_in_changes_between_members_as_percent_of_their_mean_size": 21.3}}}, {"quantity": "the reaction energy, in eV", "methods_and_checks": ["Plane-wave PAW DFT on slabs in the DFT code, with no zero-point terms. A learned potential proposed the structures, r²SCAN+rVV10 converged them, and any other method is a single point on those. This sort of step missed our check against measurements. Against 4 measured apparent activation energies, of silanes with silica's OH and of water with Al–CH₃, with zero-point terms added, r²SCAN+rVV10 was off by 0.27 eV on average (31% of their mean size), and too low in 2. On the same structures the error was 0.26 eV (30%) in HSE06-D3(BJ), 0.28 eV (33%) in rev-vdW-DF2, 0.48 eV (56%) in RPBE. Of 5 differences over 0.3 eV between those cases, r²SCAN+rVV10 had the right sign in 3, and was off by 0.45 eV (55%) on average. One reference was measured in supercritical CO₂, and one is our slope through two measured rates. No barrier of a metal precursor, or on a nitride, was checked. As a rough test of energies, one molecule's ligand exchanges in r²SCAN+rVV10 released this share of a whole cycle's measured heat, which includes the film's condensation: 72% for Al₂O₃. RPBE has no dispersion term, so can put a state that dispersion binds, as it does a large adsorbed molecule, far too high. The methods' agreement is therefore also counted without it. A value “on a cluster” is a hybrid's on the slab, corrected to the named method on a cluster that is cut from it, and so isn't independent of that hybrid's."], "members": [{"member": "Et", "note": "Its own record lists a doubt. Its step draws two distant sites together, and its energies may be far lower at a closer pair. Its first exchange was kept to paired silanols, and so may be at another site than that exchange's own record has. It lies at whichever site of one amorphous patch its own search chose, so a difference from another member can be that of their sites.", "r²SCAN+rVV10": 1.02, "CCSD(T) on a cluster": 1.01, "HSE06-D3(BJ)": 1.12, "rev-vdW-DF2": 1.01, "RPBE": 0.71, "ωB97M-V": 1.06}, {"member": "Me", "note": "Its own record lists a doubt. Its step draws two distant sites together, and its energies may be far lower at a closer pair. Its first exchange was kept to paired silanols, and so may be at another site than that exchange's own record has. It lies at whichever site of one amorphous patch its own search chose, so a difference from another member can be that of their sites.", "r²SCAN+rVV10": 1.45, "CCSD(T) on a cluster": 1.44, "HSE06-D3(BJ)": 1.55, "rev-vdW-DF2": 1.37, "RPBE": 1.09, "ωB97M-V": 1.49}], "agreement": {"margin": 0.03, "all methods but CCSD(T) on a cluster and RPBE": {"on_each_member's_sign": {"agree": 2, "disagree": 0}, "on_each_pair's_order": {"agree": 1, "disagree": 0}}, "all methods": {"on_each_member's_sign": {"agree": 2, "disagree": 0}, "on_each_pair's_order": {"agree": 1, "disagree": 0}}, "HSE06-D3(BJ) against r²SCAN+rVV10": {"on_each_member's_sign": {"agree": 2, "disagree": 0}, "on_each_pair's_order": {"agree": 1, "disagree": 0}, "mean_difference": 0.1, "mean_absolute_difference_as_percent_of_the_mean_size": 8.1, "mean_absolute_difference_in_changes_between_members_as_percent_of_their_mean_size": 0.0}, "rev-vdW-DF2 against r²SCAN+rVV10": {"on_each_member's_sign": {"agree": 2, "disagree": 0}, "on_each_pair's_order": {"agree": 1, "disagree": 0}, "mean_difference": -0.045, "mean_absolute_difference_as_percent_of_the_mean_size": 3.6, "mean_absolute_difference_in_changes_between_members_as_percent_of_their_mean_size": 16.3}, "ωB97M-V against r²SCAN+rVV10": {"on_each_member's_sign": {"agree": 2, "disagree": 0}, "on_each_pair's_order": {"agree": 1, "disagree": 0}, "mean_difference": 0.04, "mean_absolute_difference_as_percent_of_the_mean_size": 3.2, "mean_absolute_difference_in_changes_between_members_as_percent_of_their_mean_size": 0.0}, "CCSD(T) on a cluster against r²SCAN+rVV10": {"on_each_member's_sign": {"agree": 2, "disagree": 0}, "on_each_pair's_order": {"agree": 1, "disagree": 0}, "mean_difference": -0.01, "mean_absolute_difference_as_percent_of_the_mean_size": 0.8, "mean_absolute_difference_in_changes_between_members_as_percent_of_their_mean_size": 0.0}, "RPBE against r²SCAN+rVV10": {"on_each_member's_sign": {"agree": 2, "disagree": 0}, "on_each_pair's_order": {"agree": 1, "disagree": 0}, "mean_difference": -0.335, "mean_absolute_difference_as_percent_of_the_mean_size": 27.1, "mean_absolute_difference_in_changes_between_members_as_percent_of_their_mean_size": 11.6}}}]}